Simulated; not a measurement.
{"material": "amorphous Si₈₀La₂₀ oxynitride with 21% N", "family": "silicate glasses and oxynitrides", "design": {"base": "Si", "second": "La", "second_percent": 20, "third": null, "third_percent": 0, "fourth": null, "fourth_percent": 0, "nitrogen": 21}, "nominal_atomic_percent": {"La": 7.35, "N": 13.28, "O": 49.95, "Si": 29.42}, "method": "One cell of this glass, which learned potentials quenched from the melt and DFT then relaxed. One cell's values scatter about the glass's. Springs kept the hot anions from pairing. So fast a quench leaves more disorder than a real glass has, and the composition may really crystallise or unmix. VASP then calculated the cells in r²SCAN+rVV10 at one k-point, without spin. A cell counts as relaxed if no force is over 0.15 eV/Å. A learned potential proposes how the ions follow a strain or a field, and directions in which it slides are pinned. That can leave one cell's modulus a fifth too high. The moduli are Voigt's averages, an upper bound. Neighbours are counted within 1.32 times the cation's usual distance to its three nearest anions, and their means are over the cations. The mean bond length averages each kind of bond's median. The formation energy is from the elements' crystals and molecules, whose runs had their own cutoff and k-meshes, with no correction. The electrons' responses are plain r²SCAN's. The spectrum is of independent electrons on a finer mesh, with the empty bands raised by HSE06's shift. Tauc's line is fitted where α is 30,000 to 200,000 per cm, and no gap is given where it ends well below the cells' lowest transitions. The index is at 633 nm, from ε∞ in a finite field, with that spectrum's dispersion.", "check_against_measurements": {"summary": "Against measurements on dense films and bulk glasses of oxides and oxynitrides, this method's mean error, and its root-mean-square error in a change, were: density 1% low and 5% (45 cases); Young's modulus 18% low and 21% (29 cases); index 1% high and 3% (34 cases); dielectric constant κ 3% low and 37% (76 cases); Tauc gap 13% low and 23% (31 cases, and 1 with no value). Over amorphous materials of all sorts, they were 1% high and 2% for 50 bond lengths, and 1% high and 13% for 53 coordination numbers. No formation energy or thermal conductivity was compared.", "properties": {"density": {"bar": "met", "least_change_taken_as_resolved": "12%"}, "Young's modulus": {"bar": "missed, with an error in a change of 21% (23% among films), against a bar of 11% and 64% for predicting no change", "least_change_taken_as_resolved": "26%"}, "refractive index": {"bar": "missed, with an error in a change of 4.1% among films, against a bar of 3.5% and 19% for predicting no change", "least_change_taken_as_resolved": "7%"}, "dielectric constant κ": {"bar": "missed, with an error in a change of 37% (45% among films), against a bar of 15% and 90% for predicting no change", "least_change_taken_as_resolved": "57%"}, "Tauc gap": {"bar": "missed, with an error in a change of 23%, against a bar of 9% and 39% for predicting no change", "least_change_taken_as_resolved": "26%"}, "mean bond length": {"bar": "missed, with an error in a change of 2.7% among films, against a bar of 2% and 22% for predicting no change", "least_change_taken_as_resolved": "4%"}, "mean coordination number": {"bar": "missed, with an error in a change of 13% (15% among films), against a bar of 10% and 69% for predicting no change", "least_change_taken_as_resolved": "17%"}}}, "atoms_in_the_cell": {"La": 7, "N": 13, "O": 49, "Si": 29}, "density_g_per_cm3": 3.381, "youngs_modulus_gpa": 95.252, "mean_coordination": 4.5, "mean_bond_length_angstrom": 1.911, "formation_energy_ev_per_atom": -2.677, "static_dielectric_constant": 7.76, "refractive_index": 1.716, "tauc_gap_ev": 5.374, "bulk_modulus_gpa": 77.752, "shear_modulus_gpa": 36.754, "electronic_dielectric_constant": 2.892, "hse06_gap_between_levels_at_gamma_ev": 5.047, "failures": [], "structure_from_the_learned_potential": {"cubic_cell_side_angstrom": 11.065, "positions_angstrom": {"La": [[9.505, 1.781, 6.248], [9.662, 8.875, 0.973], [4.239, 8.178, 7.952], [7.841, 9.51, 7.853], [1.947, 3.137, 3.911], [1.515, 10.255, 6.558], [4.723, 2.452, 1.418]], "N": [[3.228, 2.046, 8.547], [9.727, 3.667, 8.272], [6.758, 6.412, 4.946], [6.175, 4.096, 5.208], [10.034, 4.013, 0.028], [5.579, 9.247, 9.667], [4.133, 8.436, 3.898], [7.297, 2.714, 7.558], [0.893, 0.45, 8.53], [8.767, 8.207, 5.859], [4.562, 6.061, 6.834], [6.075, 8.79, 6.062], [10.021, 1.704, 10.227]], "O": [[7.768, 10.959, 2.484], [5.013, 0.735, 10.924], [11.06, 0.111, 4.952], [3.089, 3.546, 10.873], [7.437, 0.408, 6.319], [2.946, 4.375, 2.154], [1.71, 9.585, 3.974], [7.96, 5.321, 8.547], [0.376, 10.822, 2.106], [5.554, 10.491, 3.868], [10.507, 10.056, 10.389], [2.564, 7.306, 2.507], [2.781, 9.906, 1.677], [3.78, 9.895, 6.144], [1.807, 8.01, 7.915], [1.209, 5.411, 0.333], [0.355, 8.008, 5.883], [7.671, 3.102, 10.245], [3.245, 3.68, 6.329], [8.801, 4.99, 6.142], [9.459, 0.019, 8.097], [4.211, 2.649, 3.872], [9.141, 1.659, 4.037], [3.762, 6.041, 0.143], [6.578, 1.989, 3.551], [10.305, 8.968, 3.632], [10.538, 6.356, 7.752], [6.198, 9.259, 1.342], [2.395, 1.464, 2.297], [8.013, 8.812, 10.461], [3.459, 10.566, 9.057], [8.559, 4.519, 3.717], [1.085, 3.409, 9.271], [5.215, 6.579, 2.22], [2.022, 0.67, 10.951], [6.215, 6.955, 10.96], [10.253, 6.417, 4.233], [10.935, 3.806, 4.893], [5.716, 4.387, 0.826], [7.36, 8.605, 3.566], [8.319, 2.195, 1.539], [1.753, 5.77, 6.551], [2.416, 1.329, 5.918], [3.103, 4.86, 8.645], [5.878, 0.41, 8.382], [5.096, 1.792, 6.211], [10.946, 4.614, 2.472], [4.04, 5.675, 4.324], [10.075, 6.687, 0.968]], "Si": [[2.696, 4.943, 0.688], [3.185, 5.16, 7.053], [10.088, 7.876, 4.91], [2.323, 0.659, 9.332], [7.266, 8.021, 5.121], [0.848, 7.006, 7.105], [10.762, 5.252, 0.948], [3.444, 2.123, 6.817], [1.894, 0.219, 1.447], [10.173, 4.817, 3.901], [8.933, 2.675, 0.145], [6.479, 8.57, 10.917], [0.241, 10.275, 3.667], [4.013, 6.859, 3.227], [4.9, 9.467, 5.047], [7.645, 4.968, 4.98], [2.677, 3.47, 9.316], [5.025, 10.842, 9.662], [10.484, 0.241, 9.379], [6.487, 1.351, 7.209], [5.301, 5.919, 0.736], [5.306, 5.616, 5.401], [6.626, 9.83, 2.806], [10.63, 3.234, 9.659], [5.568, 2.636, 4.666], [7.95, 3.638, 8.732], [8.029, 1.45, 2.965], [2.778, 8.892, 2.956], [9.356, 5.246, 7.65]]}}, "structure_relaxed_by_dft": {"cubic_cell_side_angstrom": 11.057, "positions_angstrom": {"La": [[9.502, 1.792, 6.251], [9.674, 8.844, 0.953], [4.239, 8.181, 7.934], [7.818, 9.524, 7.849], [1.942, 3.152, 3.908], [1.513, 10.257, 6.554], [4.716, 2.46, 1.429]], "N": [[3.235, 2.052, 8.542], [9.712, 3.667, 8.261], [6.757, 6.4, 4.966], [6.175, 4.077, 5.185], [10.042, 3.984, 0.04], [5.575, 9.24, 9.663], [4.113, 8.422, 3.914], [7.258, 2.744, 7.557], [0.901, 0.464, 8.516], [8.759, 8.206, 5.873], [4.568, 6.06, 6.839], [6.061, 8.788, 6.074], [9.999, 1.69, 10.196]], "O": [[7.797, 10.934, 2.512], [5.009, 0.74, 10.918], [11.031, 0.104, 4.955], [3.087, 3.55, 10.867], [7.434, 0.443, 6.306], [2.949, 4.387, 2.16], [1.693, 9.579, 3.969], [7.966, 5.342, 8.539], [0.363, 10.821, 2.103], [5.549, 10.478, 3.859], [10.527, 10.041, 10.371], [2.547, 7.29, 2.516], [2.768, 9.89, 1.676], [3.765, 9.909, 6.133], [1.812, 8.006, 7.912], [1.207, 5.408, 0.325], [0.363, 8.009, 5.865], [7.662, 3.111, 10.239], [3.262, 3.686, 6.318], [8.802, 4.98, 6.128], [9.475, 11.048, 8.069], [4.208, 2.627, 3.862], [9.142, 1.689, 4.032], [3.767, 6.045, 0.154], [6.572, 1.965, 3.539], [10.277, 8.962, 3.62], [10.54, 6.358, 7.74], [6.224, 9.254, 1.339], [2.387, 1.464, 2.3], [8.019, 8.8, 10.434], [3.462, 10.564, 9.04], [8.559, 4.519, 3.698], [1.08, 3.391, 9.254], [5.212, 6.584, 2.232], [2.015, 0.667, 10.944], [6.223, 6.949, 10.958], [10.245, 6.417, 4.227], [10.935, 3.809, 4.909], [5.721, 4.386, 0.842], [7.347, 8.58, 3.578], [8.292, 2.172, 1.528], [1.757, 5.773, 6.522], [2.398, 1.344, 5.914], [3.083, 4.869, 8.637], [5.878, 0.403, 8.371], [5.082, 1.783, 6.204], [10.959, 4.6, 2.482], [4.034, 5.655, 4.332], [10.052, 6.658, 0.991]], "Si": [[2.695, 4.947, 0.689], [3.185, 5.163, 7.045], [10.072, 7.875, 4.906], [2.325, 0.666, 9.327], [7.256, 8.009, 5.138], [0.856, 7.008, 7.086], [10.757, 5.229, 0.952], [3.436, 2.127, 6.814], [1.886, 0.218, 1.446], [10.172, 4.815, 3.903], [8.923, 2.658, 0.14], [6.485, 8.562, 10.905], [0.225, 10.266, 3.663], [4.002, 6.846, 3.239], [4.892, 9.462, 5.045], [7.639, 4.957, 4.966], [2.673, 3.471, 9.307], [5.022, 10.836, 9.656], [10.491, 0.236, 9.361], [6.473, 1.369, 7.21], [5.307, 5.919, 0.751], [5.307, 5.599, 5.407], [6.639, 9.812, 2.812], [10.618, 3.221, 9.646], [5.563, 2.616, 4.657], [7.93, 3.655, 8.729], [8.029, 1.444, 2.964], [2.769, 8.878, 2.961], [9.359, 5.242, 7.635]]}}, "run_times": ["melt and quench on the learned potential PET-MAD-S 1.6 (with VASP's single points, to correct its pressure), 6 runs (98 to 103 atoms): 4,697 to 6,264 s each on 4 vCPUs (AMD EPYC).", "r²SCAN+rVV10 relaxation in VASP, 6 runs (98 to 103 atoms): 510 to 1,306 s each on 16 vCPUs (AMD EPYC, Intel Xeon).", "r²SCAN response to a field in VASP, 4 runs (98 to 103 atoms): 1,333 to 2,657 s each on 16 vCPUs (AMD EPYC, Intel Xeon).", "r²SCAN+rVV10 force constants in VASP, 4 runs (98 to 103 atoms): 498 to 912 s each on 16 vCPUs (AMD EPYC, Intel Xeon).", "r²SCAN+rVV10 elastic constants in VASP, 6 runs (98 to 103 atoms): 1,096 to 2,162 s each on 16 vCPUs (AMD EPYC, Intel Xeon).", "HSE06 levels in VASP, 4 runs (98 to 103 atoms): 165 to 365 s each on 16 vCPUs (AMD EPYC, Intel Xeon).", "r²SCAN optical spectrum in VASP, 4 runs (98 to 103 atoms): 780 to 867 s each on 16 vCPUs (AMD EPYC, Intel Xeon).", "r²SCAN response to a field in VASP (again, by damped steps, as the Born charges had missed their sum rule), 2 runs (98 atoms): 2,327 to 2,802 s each on 16 vCPUs (AMD EPYC, Intel Xeon)."]}